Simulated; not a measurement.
{"formula": "Co4Ga", "space_group": "I4/m", "property": "surface energy and work function", "of": {"face": "(1 0 1)", "terminations": ["Co, with Co at 0.59 Å beneath it as cut", "Co, with Ga at 0.60 Å beneath it as cut"]}, "method": {"name": "r²SCAN on a slab", "program": "dft", "known_error": "In our r²SCAN tests on four faces of Fe and Ni, work functions were 0.25 to 1.0 eV too low, and Fe's mean surface energy matched measurement; other magnets' are untested."}, "notes": ["The slab was started in the crystal's magnetic order, and no other was tried at the face.", "The surface stress is rough: in our test on one face of a metal, it went from 0.8 to 1.9 N/m with the mesh and the thickness.", "The moments are sizes, for each element's outermost atoms, however deep those lie. Each is within a sphere whose radius is about 0.4 of its atom's shortest bond, so a change in that bond at the face changes the value by that alone.", "The cut breaks 42.7 Co–Co (2.51 to 2.57 Å) and 26.7 Co–Ga (2.52 to 2.55 Å) bonds per nm², for the two new faces together.", "The slab's two sides differ, so its energy and stress are their means, and any pair of numbers is in the order of the terminations.", "The slab is bare and stoichiometric. A learned potential (PET-OMat) chose its cut and starting positions, from which r²SCAN relaxed it, with its middle held. A reconstruction may have been missed, and no other thickness was tried.", "The remaining notes are on the crystal's structure and ground state.", "r²SCAN puts the magnetic metals Cr, Fe and Co too low in energy beside many of their compounds, so one that has been made can seem unstable, most of all where that element is among its competing phases.", "r²SCAN can give a metal moments that are too large, or that the real one lacks, and can choose the wrong order."], "values": {"mean_surface_energy_J_per_m2": 2.3, "work_function_eV": [4.45, 4.21], "mean_tensile_surface_stress_averaged_over_directions_N_per_m": 1.7, "outer_atoms_move_out_from_slab_middle_A": [{"Co": -0.24}, {"Co": -0.23}], "moment_within_spheres_of_topmost_atoms_μB": [{"Co": 2.07}, {"Co": 1.99}], "their_moment_within_spheres_in_the_crystal_μB": [{"Co": 1.78}, {"Co": 1.78}]}, "structure": {"cell": {"a": 5.612, "c": 3.616}, "sites": [["Co", "8h", 0.1959, 0.4032, 0], ["Ga", "2a", 0, 0, 0]], "relaxed_in": "r²SCAN", "starting_structure": "a guess, made by putting other elements into a known structure and scaling its cell", "slab": {"atoms": 20, "thickness_A": 12.2, "surface_cell": {"a": 4.36, "b": 4.36, "gamma": 80.1}}}, "ground_state": {"method": "r²SCAN", "program": "dft", "energy_above_hull_meV_per_atom": 44, "magnetic_order": "ferromagnetic"}, "notes_on_the_results": {"notes": ["Another cut of this face gives 2.29 J/m²."]}, "run_times": {"this_property": ["The learned potential PET-OMat, first guess at the structure, which DFT may not use (5 atoms): 8 s on 4 vCPUs (AMD EPYC).", "The learned potential PET-OMat, screening and relaxations of candidate slabs, 3 runs (at most 96 atoms): from 23 s (1 face) to 2.1 min (15 faces) on 16 vCPUs, summing to 3.1 min.", "r²SCAN relaxation in a fixed cell, 5 runs (spin-polarised, cell with vacuum): from 61 s (15 atoms, 100 k-points, 6 steps) to 3.2 min (40 atoms, 45 k-points, 4 steps) on 16 vCPUs (AMD EPYC), summing to 11 min.", "r²SCAN single point, 10 runs (spin-polarised): from 39 s (5 atoms, 3,744 k-points) to 3.9 min (40 atoms, 91 k-points, cell with vacuum) on 16 vCPUs (AMD EPYC), summing to 18 min.", "Together these used 8.5 vCPU-hours.", "These runs were for 5 cuts of its faces together."]}}